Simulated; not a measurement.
{"formula": "MgSiN2", "space_group": "I-42d", "property": "Pockels effect", "method": {"name": "r²SCAN perturbation theory for χ⁽²⁾, the Raman tensors, the Born charges and the vibrations at Γ, in a clamped cell at 0 K and at low optical frequency", "program": "The DFT code, with our own scripts for combining those by Veithen, Gonze and Ghosez's formula", "known_error": "In our tests on ten bulk crystals with gaps over 1.5 eV in r²SCAN, a main entry was typically 16% from the measured one and 0.6 to 1.3 times it, but three or four times off against films of AlN and GaN, and other entries were rougher."}, "notes": ["r is in Voigt's notation, with x, y and z along a, b and c. Symmetry gives the entries that aren't listed, and all change sign in the inverted crystal.", "Each largest value is over all polarisations of the light and directions of the field. The field's sense, which isn't given, is the one that makes r positive, and its parts' signs follow that.", "A field E changes the refractive index n by −n³rE/2.", "A direction in square brackets is a lattice vector's.", "The remaining notes are on the crystal's structure and ground state.", "The gap in r²SCAN is typically 20 to 30% too narrow, by our tests."], "structure": {"cell": {"a": 4.592, "c": 8.012}, "sites": [["Mg", "4a", 0, 0, 0], ["Si", "4b", 0, 0, 0.5], ["N", "8d", 0.3126, 0.25, 0.125]], "relaxed_in": "r²SCAN", "starting_structure": "a calculated one from the Materials Project"}, "values": {"largest_r_pm_per_V": 0.96, "largest_n3r_pm_per_V": 7.9, "largest_n3r_over_the_permittivity_along_the_field_pm_per_V": 0.79, "of_the_largest_r": {"light_polarised": "along [110]", "field": "along c", "electrons_part_pm_per_V": -0.13, "ions_part_pm_per_V": 1.09, "clamped_permittivity_along_the_field": 9.95, "vibrations_that_give_most": [{"frequency_cm-1": 301, "part_pm_per_V": 0.57, "kinetic_energy": "68% on Mg, 21% on Si and 11% on N"}, {"frequency_cm-1": 570, "part_pm_per_V": 0.33, "kinetic_energy": "73% on N and 25% on Si"}, {"frequency_cm-1": 859, "part_pm_per_V": 0.18, "kinetic_energy": "81% on N and 19% on Si"}]}, "r_pm_per_V": {"r63": 0.96, "r41": 0.43}, "electrons_parts_pm_per_V": {"r63": -0.13, "r41": -0.12}, "ions_parts_pm_per_V": {"r63": 1.09, "r41": 0.54}, "refractive_indices_for_light_polarised": {"across c": 2.017, "along c": 2.082}}, "ground_state": {"method": "r²SCAN", "program": "dft", "energy_above_hull_meV_per_atom": 33, "magnetic_order": "none"}, "notes_on_the_results": {"notes": ["The electrons' response keeps r²SCAN's own gap, which is about 4.1 eV on its k-mesh, though a mesh can miss the band edges. The cell is clamped, as above its acoustic resonances, so the part that a piezoelectric strain adds is left out.", "The product n³r is largest for about the same light and field as r.", "The ratio of n³r to the clamped permittivity along the field is largest for about the same light and field as r.", "The remaining notes are on the crystal's structure and ground state.", "The crystal lies 33 meV per atom above another structure of this formula, one from the Materials Project in space group Pna2_1."]}, "run_times": {"this_property": ["r²SCAN DFPT Raman tensors and χ⁽²⁾ with their ground state (8 atoms, 4×4×4 k-mesh, 5×5×5 k-mesh for the density and further k-points of its own for the field's response): 13 s on 16 vCPUs (AMD EPYC).", "r²SCAN DFPT Γ-point phonons, permittivity and Born charges with their ground state (8 atoms, 5×5×5 k-mesh, further k-points of its own for the field's response): 24 s on 4 vCPUs (AMD EPYC).", "Together these used 5.1 vCPU-minutes."]}}